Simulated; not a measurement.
{"formula": "NaSc3Br8", "space_group": "Cmc2_1", "property": "relaxed structure and formation energy", "method": {"name": "r²SCAN+rVV10", "program": "dft", "known_error": "On compounds with a large volume per atom in our tests, it missed measured formation enthalpies by 0.06 eV per atom and volumes by 1.7% on average. Its competing phases and elements may have used any of our builds. Put on one zero, their energies agreed within 0.13 meV per atom in nine of ten, but about one magnetic run in fifty ended in another state."}, "notes": ["A learned potential took the relaxation's first steps, and DFT finished it. No distortion of lower symmetry was looked for, except any that an order of spins or orbitals brings, so the crystal may be unstable against one.", "The hull is built from a list of measured and predicted phases of these elements, in the same method. Most of those were relaxed by a learned potential and then loosely by DFT, which in a few left the potential's cell as it was.", "In our tests the cohesive energies of 22 transition metals missed by 0.4 eV per atom on average, and a compound carries its elements' errors in proportion.", "A label such as Sc1 counts that element's sites, in the structure's order.", "The formation energy is relative to bcc Na, hcp Sc (ferromagnetic in r²SCAN+rVV10, unlike the real metal; the moments lower that metal by about 40 meV per Sc atom) and solid Br₂.", "Our list of phases has no other structure of this formula, so none was compared.", "Its gap is called direct or indirect in the zone of the magnetic cell, which is twice as large as the crystal's primitive cell and folds its bands.", "Without a U, the gap in r²SCAN+rVV10 of a compound with moments on an open d shell can be several times too narrow.", "r²SCAN+rVV10 can choose the wrong magnetic order, or give one to a crystal that really has none."], "caution": "Some of these results are doubtful; see the notes after them.", "values": {"formation_energy_eV_per_atom": -1.838, "energy_above_hull_meV_per_atom": 11, "cohesive_energy_eV_per_atom": 3.97, "band_gap_eV": 0.35, "gap_is_direct": false, "least_direct_gap_eV": 0.42, "density_g_per_cm3": 3.93, "volume_Å3_per_atom": 28.1, "magnetic_order": "antiferromagnetic", "kind_of_order_is_decided_in_this_method": false, "net_moment_μB_per_formula_unit": 0.0, "dimensions_of_bonding": 3, "is_polar": true, "nearest_neighbours_Å": {"Sc–Br": 2.67, "Na–Br": 2.83}, "neighbours": {"Na": "6 Br at 2.83 to 2.92 Å [NaBr₆ octahedron, angles 83 to 100°]", "Sc1": "6 Br (2 at 2.67, 3 at 2.73 and 1 at 2.86 Å) and 2 Sc at 3.44 Å [ScBr₆ octahedron, angles 82 to 101°]", "Sc2": "6 Br at 2.67 to 2.78 Å and 1 Sc at 3.44 Å [ScBr₆ octahedron, angles 84 to 101°]", "Br1, Br3, Br5 and Br6": "2 Sc at 2.67 to 2.73 Å and 1 Na at 2.83 to 2.92 Å", "Br2": "3 Sc at 2.73 Å", "Br4": "3 Sc (2 at 2.78 and 1 at 2.86 Å)"}, "shortest_distances_of_other_pairs_Å": {"Na–Sc": 3.99}, "lowest_mixture_of_other_formulas": [{"formula": "NaSc2Br6", "space_group": "P31c", "share_of_atoms": 0.75, "formation_energy_eV_per_atom": -1.871, "structure_is_by_analogy": true}, {"formula": "ScBr2", "space_group": "R3m", "share_of_atoms": 0.25, "formation_energy_eV_per_atom": -1.782, "structure_is_from": "Alexandria"}], "energy_above_that_mixture_meV_per_atom": 11}, "structure": {"cell": {"a": 7.769, "b": 13.013, "c": 13.341}, "sites": [["Na", "4a", 0, 0.157, 0], ["Sc", "4a", 0, 0.3115, 0.2585], ["Sc", "8b", 0.2417, 0.0898, 0.2614], ["Br", "4a", 0, 0.0036, 0.6493], ["Br", "4a", 0, 0.155, 0.3952], ["Br", "4a", 0, 0.3362, 0.8749], ["Br", "4a", 0, 0.4991, 0.1471], ["Br", "8b", 0.2352, 0.4148, 0.3724], ["Br", "8b", 0.2491, 0.2505, 0.6358]], "relaxed_in": "r²SCAN+rVV10", "before_relaxation": {"source": "a calculated one from the Alexandria database", "space_group": "P6_3mc", "cell": {"a": 7.768, "c": 14.059}, "sites": [["Na", "2b", "1/3", "2/3", 0], ["Sc", "6c", 0.1687, 0.8313, 0.2554], ["Br", "2a", 0, 0, 0.142], ["Br", "2b", "1/3", "2/3", 0.3728], ["Br", "6c", 0.1617, 0.8383, 0.8663], ["Br", "6c", 0.4975, 0.5025, 0.1432]]}}, "notes_on_the_results": {"notes": ["The lowest orders lie so close that the rougher and the final runs rank them differently, so the kind of order isn't decided.", "The crystal's relaxation began in space group P6_3mc with 24 atoms in the primitive cell, and didn't keep that symmetry.", "Through its 6 Br, Na shares edges with 3 Sc, and corners with 6 Sc. Through its 6 Br, each Sc shares edges with 1 Na and 4 Sc, and corners with 2 Na.", "Against the structure on which the magnetic orders were first compared, the lowest one's relaxation strains the crystal by up to 2.0% and shifts atoms by up to 0.23 Å."]}, "run_times": {"relaxation_and_ground_state": ["The learned potential PET-MAD, first guess at the structure, which DFT may not use (24 atoms): 15 s on 4 vCPUs (AMD EPYC).", "r²SCAN+rVV10 single point (24 atoms, 18 k-points, spin-polarised): 21 s on 4 vCPUs (AMD EPYC).", "r²SCAN+rVV10 single point, 24 runs: from 11 s (24 atoms, 75 k-points, light settings) to 5.7 min (48 atoms, 96 k-points, spin-polarised) on 16 vCPUs (Intel Xeon), summing to 32 min.", "r²SCAN+rVV10 relaxation, 3 runs (spin-polarised): from 68 s (24 atoms, 75 k-points, 7 steps) to 11 min (48 atoms, 96 k-points, 7 steps) on 16 vCPUs (Intel Xeon), summing to 14 min.", "r²SCAN+rVV10 single point with band energies, 2 runs (48 atoms, 96 k-points, spin-polarised): 3.8 min (bands at 54 k-points) and 4.6 min (bands at 29 k-points) on 16 vCPUs (Intel Xeon).", "Together these used 15 vCPU-hours."]}}